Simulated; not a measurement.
{"formula": "PdSe", "space_group": "P4_2/mbc", "property": "relaxed structure and ground state", "method": {"name": "PBEsol", "program": "dft", "in_general": "The crystal is relaxed with density functional theory in a plane-wave PAW code, using PBEsol, a GGA functional, with spin. DFT starts from a learned potential's guess (PET-MAD or PET-OMat) where that lies near the starting structure, and from the starting structure too where the guess goes far. A few collinear magnetic orders are tried wherever a moment survives, and the relaxation keeps the starting symmetry unless such an order lowers it. All this is at 0 K, for perfectly ordered crystals, without zero-point energy, spin–orbit coupling, a Hubbard U or long-range dispersion forces."}, "structure": {"cell": {"a": 11.57, "c": 7}, "sites": [["Pd", "8g", 0.1133, 0.6133, 0.25], ["Pd", "8h", 0.0458, 0.1292, 0], ["Pd", "8h", 0.2306, 0.3569, 0], ["Se", "8g", 0.4038, 0.9038, 0.25], ["Se", "16i", 0.1101, 0.8233, 0.2239]], "relaxed_in": "PBEsol", "starting_structure": "a measured one from the Crystallography Open Database", "before_relaxation": {"space_group": "P4_2/mbc", "cell": {"a": 11.565, "c": 6.998}, "sites": [["Pd", "8g", 0.1126, 0.6126, 0.25], ["Pd", "8h", 0.0451, 0.1307, 0], ["Pd", "8h", 0.2318, 0.3578, 0], ["Se", "8g", 0.4033, 0.9033, 0.25], ["Se", "16i", 0.1101, 0.823, 0.2248]]}}, "values": {"volume_Å3_per_atom": 19.52, "density_g_per_cm3": 7.89, "formation_energy_eV_per_atom": -0.333, "band_gap_eV": 0.17, "least_direct_gap_eV": 0.28, "magnetic_order": "none"}, "measured": ["Measured at 153 K: a = 11.565 Å and c = 6.998 Å (Zeitschrift für Kristallographie - New Crystal Structures 216, 485, 2001; COD 8101145). The relaxed volume is 0.1% larger. In the measured cell, the relaxed fractional coordinates put every atom within 0.02 Å of its measured place."], "notes_on_the_results": {"notes": ["Relaxed PdSe: space group P4_2/mbc, 48 atoms in the primitive cell, 19.52 Å³ per atom, 7.89 g/cm³", "Neighbours: Pd1 has 4 Se (2 at 2.43 and 2 at 2.44 Å) [PdSe₄ square, angles 81 to 94°]. Pd2 has 4 Se (2 at 2.45 and 2 at 2.47 Å) and 1 Pd at 3.17 Å [PdSe₄ square, angles 79 to 103°]. Pd3 has 4 Se (2 at 2.40 and 2 at 2.45 Å) [PdSe₄ square, angles 80 to 93°]. Se1 has 4 Pd (2 at 2.40 and 2 at 2.43 Å). Se2 has 4 Pd (1 at 2.44, 2 at 2.45 and 1 at 2.47 Å).", "Formation energy: −0.333 eV per atom, from fcc Pd (space group Fm-3m) and trigonal Se (space group P3_121).", "Magnetism: no moments survive from a start with parallel spins.", "Band gap (PBEsol): 0.17 eV, indirect, from Γ to a point near k = (0, 0, 0.34). The least direct gap is 0.28 eV, at a point near k = (0, 0, 0.4). Here k is in the reciprocal axes of the conventional cell."]}, "run_times": {"this_calculation": ["The learned potential PET-MAD, first guess at the structure, which DFT may not use (48 atoms): 14 s on 4 vCPUs (AMD EPYC).", "PBEsol single point, 3 runs (48 atoms): from 2.5 min (16 k-points, light settings) to 4.6 min (16 k-points, spin-polarised, light settings) on 4 vCPUs (Intel Xeon), summing to 11 min.", "PBEsol single point, 2 runs (48 atoms): 30 s (64 k-points) and 31 s (54 k-points) on 16 vCPUs (AMD EPYC).", "PBEsol relaxation (48 atoms, 24 k-points, 5 steps): 43 s on 16 vCPUs (AMD EPYC).", "PBEsol single point with band energies, 3 runs (48 atoms, 24 k-points): from 16 s (bands at 5 k-points) to 43 s (bands at 12 k-points) on 16 vCPUs (AMD EPYC), summing to 95 s.", "Together these used 99 vCPU-minutes."]}}